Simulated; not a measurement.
{"formula": "ScAsS3", "space_group": "Pnma", "property": "large polarons", "method": {"name": "r²SCAN+rVV10, by Fröhlich's model and Feynman's solution of it, from the band masses, the Born charges and the vibrations at Γ, with the response to a field in r²SCAN", "program": "dft", "known_error": "In our tests on six simple semiconductors and halides, the electrons' coupling lay within 20% of the value that follows from measurements in five (listed by Devreese, arXiv:cond-mat/0004497) and was half of it in CuCl (whose measured phonon we took from memory), and holes, edges of d or f bands and compounds of Pb, Bi or Po weren't tested."}, "notes": ["Spin–orbit coupling is left out. Where an edge is made of the levels of As, other than s levels, it can change that carrier's mass severalfold, and the other values change with the mass.", "Masses are in electron masses, at the polar phonons' energy from each band edge, and α is the Fröhlich coupling. The model leaves out short-range forces, which can trap a carrier whatever its α.", "Here k is in the reciprocal vectors of the cell that is given."], "caution": "Some of these results are doubtful; see the notes after them.", "structure": {"cell": {"a": 9.532, "b": 3.614, "c": 12.889}, "sites": [["Sc", "4c", 0.1503, 0.25, 0.0364], ["As", "4c", 0.0607, 0.25, 0.639], ["S", "4c", 0.1624, 0.25, 0.478], ["S", "4c", 0.304, 0.25, 0.2062], ["S", "4c", 0.4926, 0.25, 0.6183]], "relaxed_in": "r²SCAN+rVV10", "starting_structure": "a calculated one from the Alexandria database"}, "values": {"electron_frohlich_coupling": 1.59, "electron_polaron_binding_meV": 48, "electron_polaron_mass_m_e": 0.9, "hole_frohlich_coupling": 1.59, "hole_polaron_binding_meV": 50, "hole_polaron_mass_m_e": 1.4, "mean_longitudinal_polar_phonon_meV": 31}, "ground_state": {"method": "r²SCAN+rVV10", "program": "dft", "energy_above_hull_meV_per_atom": 48, "magnetic_order": "none"}, "notes_on_the_results": {"notes": ["ε∞ is 7.58 and ε₀ is 16.1, and 1/ε∞ − 1/ε₀, as a mean over directions, is 0.0696. The longitudinal polar modes that screen most lie between 9 and 48 meV. One mean stands for them only roughly.", "Electrons, at Γ: the conductivity mass is 0.53, and α uses ⟨√m⟩² = 0.98. Summed over the polar modes, α is 1.59, and with a mean phonon of 29 meV the length √(ħ/2mω) is 11.5 Å. The polaron is bound by 47.8 meV, and its mass is 0.90. With the band's anisotropy, the coupling is taken to add to the polaron's mass as α = 2.62 would in a round band. By direction and band, the masses run from about 0.19 to 5.6 or more, so one mass stands for them only roughly.", "Holes, at a point near k = (0, 0, 0.44): the conductivity mass is 1.0, and α uses ⟨√m⟩² = 1.1, over 2 bands. Summed over the polar modes, α is 1.59, and with a mean phonon of 31 meV the length √(ħ/2mω) is 10.8 Å. The polaron is bound by 49.8 meV, and its mass is 1.4. The bands' mixing, which is left out, would make the polaron heavier. By direction and band, the masses run from about 0.61 to 2.2 or more, so one mass stands for them only roughly.", "With so narrow a calculated gap, ε∞ and a light band's mass can be far off, and the polarons' values with them.", "The remaining notes are on the crystal's structure and ground state.", "At its size, the gap in r²SCAN+rVV10 is typically 20 to 40% too narrow, by our tests, and can be under half the real one."]}, "run_times": {"this_property": ["r²SCAN+rVV10 finite-difference Γ-point phonons with their ground state (20 atoms, 60 k-points): 3.0 min on 16 vCPUs (AMD EPYC).", "r²SCAN DFPT permittivity and Born charges with their ground state (20 atoms, 60 k-points, further k-points of its own for the field's response): 1.7 min on 16 vCPUs (AMD EPYC).", "r²SCAN+rVV10 single point with band energies, 2 runs (20 atoms, 20 k-points): 13 s (bands at 56 k-points) and 20 s (bands at 106 k-points) on 16 vCPUs (AMD EPYC).", "r²SCAN+rVV10 single point with band energies (20 atoms, 20 k-points, bands at 1 k-point): 15 s on 4 vCPUs (AMD EPYC).", "Together these used 85 vCPU-minutes."]}}